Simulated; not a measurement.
{"formula": "VMnSi4", "space_group": "C2/m", "property": "relaxed structure and formation energy", "method": {"name": "r²SCAN", "program": "dft", "known_error": "On magnetic metals in our tests, it missed measured formation enthalpies by 0.08 eV per atom and volumes by 2% on average. Its competing phases and elements may have used any of our builds. Put on one zero, their energies agreed within 0.13 meV per atom in nine of ten, but about one magnetic run in fifty ended in another state."}, "notes": ["A learned potential took the relaxation's first steps, and DFT finished it. No distortion of lower symmetry was looked for, except any that an order of spins or orbitals brings, so the crystal may be unstable against one.", "The hull is built from a list of measured and predicted phases of these elements, in the same method. Most of those were relaxed by a learned potential and then loosely by DFT, which in a few left the potential's cell as it was.", "In our tests the cohesive energies of 22 transition metals missed by 0.4 eV per atom on average, and a compound carries its elements' errors in proportion.", "The states at the Fermi level are averaged over about 0.1 eV.", "A label such as Si1 counts that element's sites, in the structure's order.", "The formation energy is relative to bcc V, antiferromagnetic δ-Mn (lower in r²SCAN than its usual form) and diamond Si.", "Our list of phases has no other structure of this formula, so none was compared.", "r²SCAN can give a metal moments that are too large, or that the real one lacks, and can choose the wrong order."], "structure": {"cell": {"a": 8.112, "b": 3.128, "c": 6.086, "beta": 112.01}, "sites": [["V", "2a", 0, 0, 0], ["Mn", "2c", 0, 0, 0.5], ["Si", "4i", 0.3349, 0, 0.1721], ["Si", "4i", 0.3381, 0, 0.6649]], "relaxed_in": "r²SCAN", "before_relaxation": {"source": "a calculated one from the Alexandria database", "space_group": "C2/m", "cell": {"a": 8.185, "b": 3.096, "c": 6.217, "beta": 112.34}, "sites": [["V", "2a", 0, 0, 0], ["Mn", "2c", 0, 0, 0.5], ["Si", "4i", 0.3348, 0, 0.1696], ["Si", "4i", 0.337, 0, 0.6672]]}}, "values": {"formation_energy_eV_per_atom": -0.312, "energy_above_hull_meV_per_atom": 39, "cohesive_energy_eV_per_atom": 4.74, "band_gap_eV": 0.0, "states_at_fermi_level_per_eV_per_atom": 0.31, "unenhanced_sommerfeld_coefficient_mJ_per_K2_per_mol_of_atoms": 0.73, "density_g_per_cm3": 5.06, "volume_Å3_per_atom": 11.93, "magnetic_order": "ferromagnetic", "kind_of_order_is_decided_in_this_method": true, "net_moment_μB_per_formula_unit": 0.67, "dimensions_of_bonding": 3, "is_polar": false, "nearest_neighbours_Å": {"Si–Si": 2.46, "Mn–Si": 2.48, "V–Si": 2.51}, "neighbours": {"V": "10 Si (4 at 2.51, 2 at 2.52 and 4 at 2.53 Å), 2 Mn at 3.04 Å and 2 V at 3.13 Å", "Mn": "10 Si (4 at 2.48, 4 at 2.49 and 2 at 2.54 Å) and 2 V at 3.04 Å", "Si1": "5 Si (1 at 2.46, 2 at 2.54 and 2 at 2.56 Å), 2 Mn at 2.49 Å and 3 V (1 at 2.52 and 2 at 2.53 Å)", "Si2": "5 Si (1 at 2.46, 2 at 2.52 and 2 at 2.54 Å), 3 Mn (2 at 2.48 and 1 at 2.54 Å) and 2 V at 2.51 Å"}, "shortest_distances_of_other_pairs_Å": {"Mn–Mn": 3.13}, "lowest_mixture_of_other_formulas": [{"formula": "VSi2", "space_group": "P6_222", "share_of_atoms": 0.5, "formation_energy_eV_per_atom": -0.464, "structure_is_from": "the Materials Project"}, {"formula": "Mn4Si7", "space_group": "C2/m", "share_of_atoms": 0.458, "formation_energy_eV_per_atom": -0.258, "structure_is_from": "our own calculations"}, {"formula": "Si", "share_of_atoms": 0.042}], "energy_above_that_mixture_meV_per_atom": 39}, "notes_on_the_results": {"notes": ["The relaxed crystal is itself among the listed phases, one from Alexandria."]}, "run_times": {"relaxation_and_ground_state": ["The learned potential PET-OMat, first guess at the structure, which DFT may not use (6 atoms): 7 s on 4 vCPUs (AMD EPYC).", "r²SCAN single point, 4 runs: from 8 s (6 atoms, 768 k-points, light settings) to 16 s (6 atoms, 1,440 k-points) on 4 vCPUs (AMD EPYC), summing to 49 s.", "r²SCAN single point, 19 runs (spin-polarised): from 4 s (6 atoms, 800 k-points, light settings) to 31 s (12 atoms, 720 k-points) on 16 vCPUs (AMD EPYC), summing to 4.5 min.", "r²SCAN relaxation, 9 runs: from 12 s (6 atoms, 576 k-points, 6 steps) to 45 s (12 atoms, 288 k-points, spin-polarised, 9 steps) on 16 vCPUs (AMD EPYC), summing to 3.6 min.", "r²SCAN single point (6 atoms, 576 k-points, spin-polarised, light settings): 38 s on 4 vCPUs (AMD EPYC).", "r²SCAN single point with band energies (6 atoms, 1,440 k-points, bands at 869 k-points, spin-polarised): 15 s on 16 vCPUs (AMD EPYC).", "Together these used 2.3 vCPU-hours."]}}